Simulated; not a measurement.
{"formula": "NiRhIr", "space_group": "I4mm", "property": "relaxed structure and formation energy", "method": {"name": "r²SCAN", "program": "our DFT code", "known_error": "On alloys and other crystals with few anions or none in our tests, it missed measured formation enthalpies by 0.05 eV per atom and volumes by 1.5% on average. Its competing phases and elements may have used any of our builds. Put on one zero, their energies agreed within 0.13 meV per atom in nine of ten, but about one magnetic run in fifty ended in another state."}, "notes": ["A learned potential took the relaxation's first steps, and DFT finished it. No distortion of lower symmetry was looked for, except any that an order of spins or orbitals brings, so the crystal may be unstable against one.", "The values with spin–orbit coupling rest on a further run, with no atom moved. All the others leave it out. In our tests on six compounds, our DFT code and VASP differed by 0.01 eV per atom on average in the coupling's effect on the formation energy.", "The hull is built from a list of measured and predicted phases of these elements, in the same method. Most of those were relaxed by a learned potential and then loosely by DFT, which in a few left the potential's cell as it was.", "In our tests the cohesive energies of 22 transition metals missed by 0.4 eV per atom on average, and a compound carries its elements' errors in proportion.", "The states at the Fermi level are averaged over about 0.1 eV.", "The formation energy is relative to ferromagnetic fcc Ni, fcc Rh and fcc Ir.", "Our list of phases has no other structure of this formula, so none was compared."], "caution": "Some of these results are doubtful; see the notes after them.", "structure": {"cell": {"a": 2.68, "c": 10.753}, "sites": [["Ni", "2a", 0, 0, 0], ["Rh", "2a", 0, 0, 0.3351], ["Ir", "2a", 0, 0, 0.6598]], "relaxed_in": "r²SCAN", "before_relaxation": {"source": "a calculated one from the Alexandria database", "space_group": "I4mm", "cell": {"a": 2.702, "c": 10.938}, "sites": [["Ni", "2a", 0, 0, 0], ["Rh", "2a", 0, 0, 0.3342], ["Ir", "2a", 0, 0, 0.6601]]}}, "values": {"formation_energy_eV_per_atom": 0.043, "energy_above_hull_meV_per_atom": 62, "cohesive_energy_eV_per_atom": 5.7, "band_gap_eV": 0.0, "states_at_fermi_level_per_eV_per_atom": 1.21, "unenhanced_sommerfeld_coefficient_mJ_per_K2_per_mol_of_atoms": 2.85, "density_g_per_cm3": 15.21, "volume_Å3_per_atom": 12.87, "magnetic_order": "none", "formation_energy_with_spin_orbit_eV_per_atom": 0.031, "band_gap_with_spin_orbit_eV": 0.0, "states_at_fermi_level_with_spin_orbit_per_eV_per_atom": 1.19, "dimensions_of_bonding": 3, "is_polar": true, "nearest_neighbours_Å": {"Ni–Ir": 2.56, "Ni–Rh": 2.6}, "neighbours": {"Ni": "4 Ir at 2.56 Å, 4 Rh at 2.60 Å and 4 Ni at 2.68 Å [cuboctahedron]", "Rh": "4 Ni at 2.60 Å, 4 Ir at 2.67 Å and 4 Rh at 2.68 Å [cuboctahedron]", "Ir": "4 Ni at 2.56 Å, 4 Rh at 2.67 Å and 4 Ir at 2.68 Å [cuboctahedron]"}, "lowest_mixture_of_other_formulas": [{"formula": "Rh2Ir", "space_group": "Immm", "share_of_atoms": 0.5, "formation_energy_eV_per_atom": -0.025, "structure_is_from": "Alexandria"}, {"formula": "NiIr", "space_group": "I4_1/amd", "share_of_atoms": 0.333, "formation_energy_eV_per_atom": -0.021, "structure_is_from": "Alexandria"}, {"formula": "Ni", "share_of_atoms": 0.167}], "energy_above_that_mixture_meV_per_atom": 62}, "notes_on_the_results": {"notes": ["No state is clearly lower than this one, of those found from eight collinear starts."]}, "run_times": {"relaxation_and_ground_state": ["The learned potential PET-OMat, first guess at the structure, which DFT may not use (3 atoms): 4 s on 4 vCPUs (AMD EPYC).", "Our DFT code, r²SCAN single point, 14 runs: from 8 s (3 atoms, 1,152 k-points, light settings) to 75 s (6 atoms, 576 k-points, spin-polarised, light settings) on 4 vCPUs (Intel Xeon), summing to 5.8 min.", "Our DFT code, r²SCAN single point, 2 runs (6 atoms, 3,200 k-points, spin-polarised): 44 to 47 s each on 16 vCPUs (Intel Xeon).", "Our DFT code, r²SCAN relaxation, 2 runs (3 atoms, 1,125 k-points, spin-polarised, 6 steps): 25 to 26 s each on 4 vCPUs (Intel Xeon).", "Our DFT code, r²SCAN relaxation, 2 runs (3 atoms, 5 steps): 26 s (6,400 k-points) and 33 s (6,561 k-points) on 16 vCPUs (Intel Xeon).", "Our DFT code, r²SCAN single point with band energies (3 atoms, 1,125 k-points, bands at 460 k-points): 23 s on 4 vCPUs (Intel Xeon).", "Our DFT code, r²SCAN single point with density of states (3 atoms, 3,888 k-points): 44 s on 4 vCPUs (Intel Xeon).", "Our DFT code, r²SCAN+SOC single point with density of states (3 atoms, 3,888 k-points): 24 s on 16 vCPUs (Intel Xeon).", "Together these used 78 vCPU-minutes."]}}